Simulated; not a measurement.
{"formula": "Mn2VAl", "space_group": "Fm-3m", "property": "vacancy", "of": {"defect": "Al vacancy", "ends_as": "V on Al's site beside a vacancy of V", "charge": 0}, "method": {"name": "r²SCAN supercell, relaxed in a fixed cell", "program": "dft", "known_error": "In 25 pure metals the vacancy's energy was 0.3 eV from the measured one on average and up to 1.1 eV off; no alloy or metallic compound was checked, and of magnetic compounds only two oxides, whose O vacancies were 0.3 and 0.9 eV too high."}, "notes": ["Those differ slightly, which adds to the error of any difference between the runs, and can by itself fail a check.", "It is in a ferrimagnetic supercell of 64 atoms that repeats every 10.5 Å.", "In the compound the chemical potential of Al is at most its element's, and wherever it is lower, the vacancy costs less by as much.", "The remaining notes are on the crystal's structure and ground state.", "r²SCAN can give a metal moments that are too large, or that the real one lacks, and can choose the wrong order.", "r²SCAN's large moments on Mn made several metals' volumes over 5% too large in our tests."], "values": {"formation_energy_with_its_atom_put_in_its_element_eV": 2.88, "the_same_with_no_atom_moved_eV": 3.52, "element_as": "fcc Al (space group Fm-3m)", "change_of_net_moment_muB": 0.6}, "structure": {"cell": {"a": 6.055}, "sites": [["Mn", "8c", 0.25, 0.25, 0.25], ["V", "4a", 0, 0, 0], ["Al", "4b", 0.5, 0.5, 0.5]], "relaxed_in": "r²SCAN", "starting_structure": "a calculated one from the Materials Project"}, "ground_state": {"method": "r²SCAN", "program": "dft", "energy_above_hull_meV_per_atom": 0, "magnetic_order": "ferrimagnetic"}, "notes_on_the_results": {"notes": ["Relaxing moves the nearest atoms: 8 Mn by 0.06 Å inwards; 6 V by between 3.01 Å inwards and 0.05 Å outwards. One V atom moves into the empty site and leaves its own, so the defect is an antisite beside a vacancy of V. The distances that shorten by 0.4 Å or more, to under 3.6 Å, are 4 Mn–V from 5.02 to 2.56 Å, 1 V–V from 6.05 to 3.06 Å and 4 V–V from 4.28 to 3.06 Å.", "A learned potential (PET-OMat) gave DFT its first guess, and found no other low minimum by pushing the atoms around this vacancy. The potential also relaxed nearby atoms of other elements into the empty site. Only its lowest result was a further starting structure for DFT, with one V moved in from 3.0 Å away. That led to the lowest form. A form with the site still empty could persist behind a barrier, which wasn't calculated. Such a search can miss a still lower form. Also relaxed: the same site from its first guess, 0.10 eV higher (its largest move is Mn's 0.15 Å)."]}, "run_times": {"this_property": ["The learned potential PET-OMat, relaxations of a supercell with a vacancy (63 atoms, 1 defect position): 25 s on 16 vCPUs (AMD EPYC).", "r²SCAN relaxation in a fixed cell (63 atoms, 3×3×3 k-mesh, spin-polarised, 4 steps): 22 s on 16 vCPUs (AMD EPYC).", "r²SCAN single point, 2 runs (4 atoms, spin-polarised): 5 s (432 k-points) and 11 s (3,456 k-points) on 4 vCPUs (AMD EPYC).", "r²SCAN single point, 2 runs (63 atoms, spin-polarised): 19 s (3×3×3 k-mesh) and 78 s (6×6×6 k-mesh) on 16 vCPUs (AMD EPYC).", "r²SCAN relaxation in a fixed cell, 2 runs (3×3×3 k-mesh, spin-polarised): 2.1 min (63 atoms, 5 steps) and 2.3 min (64 atoms, 4 steps) on 16 vCPUs (Intel Xeon).", "r²SCAN single point (63 atoms, 3×3×3 k-mesh, spin-polarised): 82 min on 4 vCPUs (Intel Xeon).", "r²SCAN single point (63 atoms, 6×6×6 k-mesh, spin-polarised): 4.5 min on 16 vCPUs (Intel Xeon).", "r²SCAN single point (63 atoms, 3×3×3 k-mesh, spin-polarised): 4.1 min on 4 vCPUs (Intel Xeon).", "Together these used 8.8 vCPU-hours.", "Its runs, timed or not, include those on the perfect crystal, but not any shared ones behind its element's energy.", "Besides those, the learned potential PET-OMat, relaxations with an atom of another element moved into the empty site: 7 min on 16 vCPUs (AMD EPYC), for 64 vacancies at once."]}}